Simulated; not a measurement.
{"material": "amorphous Fe₈₀P₁₃C₇", "nominal_atomic_percent": {"C": 7.0, "Fe": 80.0, "P": 13.0}, "how_its_cells_were_made": "The learned potential PET-OMat-S 1.0 cooled 4 melts of about 100 atoms (starting temperature 2400 to 2600 K) at 65 to 73 K/ps, with its pressure corrected to DFT's, to 45% of their starting temperature, and then to 300 K in a few ps. VASP, in r²SCAN at one k-point, with collinear spin from a ferromagnetic start, then relaxed each glass's atoms and volume at 0 K. So fast a quench leaves more disorder than a real glass has, and the composition may really crystallise or unmix.", "cell": "Number 3 of 4. One cell's values scatter about the glass's.", "atoms_in_the_cell": {"C": 7, "Fe": 82, "P": 14}, "structure": {"method": "A learned potential's quench, relaxed in r²SCAN by VASP.", "cubic_cell_side_angstrom": 10.597, "positions_angstrom": {"C": [[0.07, 8.64, 1.67], [3.14, 8.14, 9.95], [1.31, 0.96, 10.46], [8.24, 8.4, 4.5], [5.28, 4.95, 9.35], [9.53, 4.92, 9.38], [0.95, 0.03, 4.6]], "Fe": [[0.19, 6.82, 0.92], [0.24, 9.88, 0.21], [8.88, 4.11, 4.92], [4.82, 7.22, 3.28], [5.16, 4.45, 7.46], [0.86, 3.63, 4.43], [7.38, 1.97, 0.93], [3.37, 4.11, 9.14], [4.19, 7.28, 0.78], [3.41, 3.25, 1.13], [2.47, 9.99, 9.64], [6.34, 3.58, 4.86], [9.93, 5.56, 3.15], [7.52, 4.61, 9.53], [9.06, 6.78, 5.4], [2.8, 10.08, 3.59], [0.57, 10.22, 2.7], [6.57, 7.79, 5.36], [0.29, 0.94, 8.85], [1.17, 7.85, 3.15], [5.33, 7.08, 7.42], [5.23, 9.57, 4.24], [7.82, 7.13, 7.7], [9.61, 9.21, 8.68], [7.04, 5.45, 6.23], [5.59, 2.81, 2.3], [2.26, 5.55, 0.21], [7.71, 4.21, 2.3], [10.5, 7.39, 7.34], [1.33, 7.63, 9.33], [10.29, 1.59, 1.08], [8.28, 0.68, 7.63], [3.52, 3.66, 3.82], [9.32, 7.87, 2.9], [9.78, 3.06, 9.12], [0.42, 5.26, 6.03], [1.51, 4.6, 2.26], [7.88, 2.03, 3.39], [8.46, 9.09, 6.52], [5.99, 9.5, 7.07], [3.09, 1.73, 9.56], [4.72, 5.65, 5.23], [5.96, 1.48, 6.77], [0.88, 5.25, 8.77], [2.32, 5.76, 4.36], [2.44, 3.92, 6.37], [7.58, 3.29, 7.22], [1.89, 9.27, 5.71], [1.47, 2.16, 2.63], [8.8, 8.6, 0.58], [5.51, 2.99, 9.96], [10.07, 9.24, 4.69], [7.37, 6.13, 3.77], [3.97, 0.04, 5.98], [9.3, 6.8, 9.56], [2.17, 1.54, 5.03], [9.18, 5.08, 7.48], [7.09, 8.66, 2.86], [7.62, 10.39, 4.75], [10.45, 0.28, 6.39], [4.83, 1.04, 0.67], [9.91, 4.59, 0.66], [6.31, 6.65, 9.66], [8.79, 10.53, 2.2], [4.63, 9.46, 1.86], [6.77, 10.14, 0.64], [1.31, 3.05, 0.02], [10.39, 2.78, 6.67], [10.14, 1.42, 4.18], [8.06, 6.34, 1.2], [5.18, 1.39, 4.32], [8.73, 0.43, 10.09], [2.71, 6.33, 6.9], [2.19, 0.96, 7.34], [2.43, 0.45, 1.26], [3.33, 8.71, 7.73], [2.17, 8.55, 1.13], [4.92, 8.96, 9.65], [5.13, 5.04, 0.69], [3.77, 6.45, 9.12], [7.31, 8.98, 9.15], [6.21, 0.68, 9.17]], "P": [[5.54, 4.96, 3.05], [4.28, 2.78, 5.9], [9.88, 3.27, 2.69], [3.66, 1.56, 2.74], [6.3, 7.96, 0.87], [7.66, 2.32, 9.26], [1.06, 9.48, 7.83], [1.49, 3.0, 8.28], [4.16, 8.06, 5.63], [8.33, 1.85, 5.63], [4.26, 0.21, 8.26], [6.46, 0.38, 2.7], [2.73, 6.54, 2.26], [0.78, 7.28, 5.19]]}}, "density": {"method": "The volume that VASP's r²SCAN gave after the learned potential's quench.", "known_error": "Against 31 measured amorphous metals it was 3% high on average, and its root-mean-square error in a change was 9%.", "g_per_cm3": 7.11}}